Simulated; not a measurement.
{"material": "YGa₆ on InGaAs₂(001)", "family": "metallic compounds on III–V and II–VI semiconductors", "design": {"semiconductor": "InGaAs2", "face": "(001)", "contact": "YGa6"}, "name": "YGa₆ on InGaAs₂(001)", "semiconductor": "InGaAs2", "semiconductor_face": "(001)", "contact": "YGa6", "contact_structure": "relaxed from COD 1523759", "contact_space_group": "P4/nbm", "spin": "none, so any magnetic order is left out", "terminating_element": null, "segregated_element": null, "method": "Periodic cells of alternating semiconductor and contact, each with two interfaces and its own orientation of the contact, which takes the strain. The learned potential PET-MAD chose each cell's endings and arrangement. Our DFT code then relaxed all but the semiconductor's middle in r²SCAN (PAW, 480 eV). A barrier joins r²SCAN's Fermi level to the bulk's HSE06 band edges through the electrostatic potential in that middle, with spin–orbit coupling in the valence edge. It and the interface energy are means of the cell's two interfaces. The interface energy is against the bulk semiconductor and the strained contact, whose strain energy is the learned potential's, at the chemical potentials given, which are in the middle of any range that is left free, and against the pure element for any added atoms. That with no reservoir has each cell at the potentials that favour it least, of those that the two crystals allow with the difference between the two mixed elements held as given. A relaxation has settled once its forces are under 0.12 eV/Å and the next step promises under 0.03 eV, or once they are under 0.35 eV/Å and two steps have gained under 0.03 eV.", "check_against_measurements": {"summary": "This method failed its comparison with measurements on such contacts. Against 47 published barriers of cleanly laid contacts on III–V crystals, nearly all pure metals and two on an antimony-covered face, it was 0.30 eV off (root mean square), and 0.19 eV too low on average. The difference between two contacts on one crystal was 0.22 eV off, which is worse than the 0.17 eV of predicting none, though the difference between two semiconductors under one metal did beat that. These compounds, the ordered alloys and interface energies are unchecked. So these values are this method's, and aren't known to be a real contact's.", "properties": {}}, "notes": ["arsenic's chemical potential is against its layers as r²SCAN relaxed them, which lie much further apart than in grey arsenic", "every interface is clean and at 0 K; the search lets the outer 3 to 4 Å of each crystal mix, which for a reactive metal can take up most or all of the contact, as that may be only 11 Å thick", "the search is short and can miss the lowest arrangement, and the barriers have no image lowering or band bending", "the k-mesh is shifted to leave out the zone's centre, so states at a band's very edge aren't sampled; a negative barrier means that the Fermi level lies in the band, and its size is rough", "VASP supplied the band edges' small steps from the k-mesh to the true extrema, and the spin–orbit shift", "the two mixed elements' chemical potentials differ as the energies of formation of InAs and GaAs do, or as nearly as the contact allows", "InGaAs₂ is an ordered crystal, which stands for the alloy with equal parts"], "caution": "Some of these results are doubtful; see the notes after them.", "electron_barrier_eV": -0.06, "hole_barrier_eV": 0.58, "hse06_band_gap_eV": 0.52, "interface_energy_J_per_m2": -0.57, "interface_energy_with_no_reservoir_J_per_m2": 0.16, "values_are": "means over the cells", "cells_without_a_result": 0, "barrier_standard_error_eV": 0.14, "barrier_standard_error_is": "from the 0.14 eV by which such a contact's cells usually scatter", "chemical_potentials_against_the_elements_eV": {"In": -0.14, "Ga": -0.27, "As": -0.59, "Y": -0.84}, "cells": [{"contact_face": "(001)", "contact_strains_percent": [-0.9, -0.9], "area_angstrom2": 69.0, "formula": "As36Ga64In17Y15", "electron_barrier_eV": -0.06, "hole_barrier_eV": 0.58, "interface_energy_J_per_m2": -0.57, "k_mesh": [4, 4, 1], "largest_force_eV_per_angstrom": 0.066, "relaxation_settled": true, "thickest_mixed_layer_angstrom": 3.6, "contact_atoms": 63, "contact_atoms_over_3.6_angstrom_from_the_semiconductors": 44, "structure_from_the_learned_potential": {"lattice_angstrom": [[8.308, 0.0, 0.0], [0.0, 8.308, 0.0], [1.854, -2.315, 43.104]], "species": ["Ga", "Ga", "Ga", "Ga", "Ga", "Ga", "Ga", "Ga", "Ga", "Ga", "Ga", "Ga", "Y", "Y", "Y", "Y", "As", "As", "As", "As", "In", "In", "In", "In", "In", "Y", "As", "As", "As", "As", "Ga", "Ga", "Ga", "Ga", "As", "As", "As", "As", "In", "In", "In", "In", "As", "As", "As", "As", "Ga", "Ga", "Ga", "Ga", "As", "As", "As", "As", "In", "In", "In", "In", "As", "As", "As", "As", "Ga", "Ga", "Ga", "Ga", "As", "As", "As", "As", "In", "In", "In", "In", "As", "As", "As", "As", "Y", "Y", "Ga", "Ga", "Ga", "Ga", "As", "As", "As", "As", "Y", "Y", "Y", "Y", "Ga", "Ga", "Ga", "Ga", "Ga", "Ga", "Ga", "Ga", "Ga", "Ga", "Ga", "Ga", "Ga", "Ga", "Ga", "Ga", "Ga", "Ga", "Ga", "Ga", "Ga", "Ga", "Ga", "Ga", "Y", "Y", "Y", "Y", "Ga", "Ga", "Ga", "Ga", "Ga", "Ga", "Ga", "Ga", "Ga", "Ga", "Ga", "Ga"], "cartesian_positions_angstrom": [[2.077, 1.188, -16.94], [6.27, 5.245, -16.856], [0.775, 6.162, -16.902], [4.962, 2.054, -16.854], [3.769, 6.185, -16.722], [7.848, 2.04, -16.683], [6.228, 8.02, -16.584], [2.093, 3.894, -16.632], [3.854, 8.356, -15.559], [0.259, 8.167, -15.562], [4.347, 4.036, -15.468], [8.104, 4.184, -15.459], [6.252, 2.142, -13.878], [2.045, 2.196, -13.953], [2.116, 6.121, -13.99], [6.22, 6.206, -13.857], [4.201, 8.364, -13.173], [8.297, 8.335, -13.174], [4.188, 4.17, -13.049], [8.305, 4.22, -13.045], [2.093, 8.306, -11.377], [6.24, 6.932, -10.63], [2.083, 2.679, -10.288], [2.091, 5.628, -10.281], [6.248, 1.394, -10.646], [6.233, 4.161, -9.454], [4.217, 6.185, -8.715], [8.26, 6.191, -8.728], [-0.051, 2.132, -8.725], [4.22, 2.126, -8.732], [-0.016, 0.008, -7.339], [8.358, 4.161, -7.235], [4.181, 0.006, -7.337], [4.102, 4.153, -7.236], [6.237, 8.31, -5.944], [6.23, 4.153, -5.912], [2.082, 0.002, -5.972], [2.077, 4.156, -5.889], [6.231, 6.231, -4.323], [6.231, 2.077, -4.323], [2.077, 6.231, -4.323], [2.077, 2.077, -4.323], [0.0, 6.231, -2.726], [8.308, 2.077, -2.726], [4.154, 6.231, -2.726], [4.154, 2.077, -2.726], [0.0, 0.0, -1.363], [8.308, 4.154, -1.363], [4.154, 0.0, -1.363], [4.154, 4.154, -1.363], [6.231, 8.308, 0.0], [6.231, 4.154, 0.0], [2.077, 0.0, 0.0], [2.077, 4.154, 0.0], [6.231, 6.231, 1.597], [6.231, 2.077, 1.597], [2.077, 6.231, 1.597], [2.077, 2.077, 1.597], [0.0, 6.231, 3.195], [8.308, 2.077, 3.195], [4.154, 6.231, 3.195], [4.154, 2.077, 3.195], [0.0, 0.0, 4.557], [8.308, 4.154, 4.557], [4.154, 0.0, 4.557], [4.154, 4.154, 4.557], [6.23, 8.302, 5.907], [6.231, 4.148, 5.964], [2.077, -0.006, 5.964], [2.076, 4.148, 5.907], [6.225, 2.014, 7.53], [2.071, 6.169, 7.53], [6.227, 6.281, 7.532], [2.074, 2.127, 7.532], [8.304, 2.068, 9.238], [8.304, 6.217, 9.241], [4.15, 6.222, 9.239], [4.15, 2.062, 9.242], [6.216, 4.139, 10.464], [2.064, 8.293, 10.464], [0.822, 4.137, 10.698], [7.462, 8.297, 10.67], [3.306, 4.143, 10.672], [4.978, 8.291, 10.7], [2.048, 2.017, 12.635], [6.202, 6.171, 12.635], [6.204, 2.101, 12.636], [2.051, 6.255, 12.636], [8.253, 8.29, 13.631], [4.099, 4.136, 13.632], [0.04, 4.139, 13.644], [4.194, 8.293, 13.645], [2.061, 1.869, 15.055], [6.216, 6.023, 15.055], [6.219, 2.259, 15.057], [2.064, 6.413, 15.057], [6.538, 8.298, 16.235], [2.383, 4.143, 16.236], [8.291, 2.696, 16.382], [4.137, 6.849, 16.381], [8.29, 5.581, 16.364], [4.136, 1.429, 16.364], [5.139, 4.142, 16.535], [0.983, 8.296, 16.532], [4.103, 2.137, 18.717], [8.257, 6.291, 18.716], [2.131, 4.138, 18.706], [6.284, 8.293, 18.704], [2.316, 8.283, 18.634], [6.473, 4.13, 18.638], [8.252, 1.965, 18.737], [4.097, 6.119, 18.738], [6.118, 2.094, 20.165], [1.96, 6.248, 20.168], [2.001, 2.021, 20.158], [6.158, 6.178, 20.158], [8.28, 4.114, 21.253], [4.126, 8.267, 21.233], [8.199, 8.328, 21.22], [4.048, 4.173, 21.212], [6.019, 2.194, 22.59], [1.851, 6.359, 22.593], [2.119, 1.912, 22.589], [6.29, 6.08, 22.589], [2.31, 4.121, 23.778], [6.474, 8.276, 23.809], [8.199, 2.393, 23.828], [4.049, 6.526, 23.79], [4.008, 1.08, 24.047], [8.153, 5.234, 24.086], [0.945, 8.232, 24.033], [5.11, 4.071, 24.013]]}, "structure_relaxed_in_r2scan": {"lattice_angstrom": [[8.308, 0.0, 0.0], [0.0, 8.308, 0.0], [1.937, -2.307, 43.167]], "species": ["Ga", "Ga", "Ga", "Ga", "Ga", "Ga", "Ga", "Ga", "Ga", "Ga", "Ga", "Ga", "Y", "Y", "Y", "Y", "As", "As", "As", "As", "In", "In", "In", "In", "In", "Y", "As", "As", "As", "As", "Ga", "Ga", "Ga", "Ga", "As", "As", "As", "As", "In", "In", "In", "In", "As", "As", "As", "As", "Ga", "Ga", "Ga", "Ga", "As", "As", "As", "As", "In", "In", "In", "In", "As", "As", "As", "As", "Ga", "Ga", "Ga", "Ga", "As", "As", "As", "As", "In", "In", "In", "In", "As", "As", "As", "As", "Y", "Y", "Ga", "Ga", "Ga", "Ga", "As", "As", "As", "As", "Y", "Y", "Y", "Y", "Ga", "Ga", "Ga", "Ga", "Ga", "Ga", "Ga", "Ga", "Ga", "Ga", "Ga", "Ga", "Ga", "Ga", "Ga", "Ga", "Ga", "Ga", "Ga", "Ga", "Ga", "Ga", "Ga", "Ga", "Y", "Y", "Y", "Y", "Ga", "Ga", "Ga", "Ga", "Ga", "Ga", "Ga", "Ga", "Ga", "Ga", "Ga", "Ga"], "cartesian_positions_angstrom": [[2.089, 1.142, -16.994], [6.259, 5.227, -16.923], [0.737, 6.108, -16.88], [4.92, 1.994, -16.821], [3.598, 6.108, -16.808], [7.722, 1.986, -16.745], [6.247, 8.005, -16.614], [2.103, 3.873, -16.646], [3.882, 8.263, -15.598], [0.284, 8.189, -15.588], [4.395, 4.062, -15.502], [8.102, 4.122, -15.5], [6.252, 2.22, -13.723], [2.084, 2.192, -13.942], [2.104, 6.166, -13.926], [6.246, 6.211, -13.822], [4.193, 8.381, -13.186], [8.315, 8.374, -13.178], [4.172, 4.221, -13.059], [8.334, 4.233, -13.056], [2.103, 8.321, -11.354], [6.245, 6.959, -10.67], [2.089, 2.683, -10.292], [2.092, 5.638, -10.309], [6.246, 1.373, -10.627], [6.242, 4.17, -9.629], [4.237, 6.198, -8.726], [8.249, 6.199, -8.73], [-0.058, 2.124, -8.716], [4.234, 2.122, -8.718], [-0.008, 0.003, -7.332], [8.337, 4.163, -7.247], [4.179, 0.003, -7.33], [4.143, 4.161, -7.247], [6.239, 8.308, -5.937], [6.239, 4.156, -5.897], [2.083, 0.001, -5.961], [2.084, 4.156, -5.912], [6.231, 6.231, -4.323], [6.231, 2.077, -4.323], [2.077, 6.231, -4.323], [2.077, 2.077, -4.323], [0.0, 6.231, -2.726], [8.308, 2.077, -2.726], [4.154, 6.231, -2.726], [4.154, 2.077, -2.726], [0.0, 0.0, -1.363], [8.308, 4.154, -1.363], [4.154, 0.0, -1.363], [4.154, 4.154, -1.363], [6.231, 8.308, 0.0], [6.231, 4.154, 0.0], [2.077, 0.0, 0.0], [2.077, 4.154, 0.0], [6.231, 6.231, 1.597], [6.231, 2.077, 1.597], [2.077, 6.231, 1.597], [2.077, 2.077, 1.597], [0.0, 6.231, 3.195], [8.308, 2.077, 3.195], [4.154, 6.231, 3.195], [4.154, 2.077, 3.195], [0.0, 0.0, 4.557], [8.308, 4.154, 4.557], [4.154, 0.0, 4.557], [4.154, 4.154, 4.557], [6.228, 8.3, 5.909], [6.23, 4.148, 5.934], [2.076, -0.006, 5.934], [2.074, 4.145, 5.909], [6.216, 2.034, 7.529], [2.062, 6.188, 7.529], [6.214, 6.254, 7.533], [2.06, 2.1, 7.533], [8.288, 2.057, 9.218], [8.291, 6.212, 9.214], [4.133, 6.211, 9.218], [4.137, 2.058, 9.214], [6.2, 4.129, 10.519], [2.046, 8.283, 10.519], [0.814, 4.135, 10.661], [7.44, 8.288, 10.646], [3.286, 4.134, 10.647], [4.968, 8.289, 10.661], [2.018, 1.993, 12.684], [6.172, 6.146, 12.683], [6.188, 2.105, 12.681], [2.034, 6.26, 12.681], [8.225, 8.264, 13.606], [4.072, 4.11, 13.606], [0.008, 4.124, 13.6], [4.162, 8.278, 13.6], [2.005, 1.828, 15.099], [6.16, 5.982, 15.1], [6.24, 2.244, 15.098], [2.086, 6.397, 15.098], [6.495, 8.273, 16.25], [2.342, 4.118, 16.251], [8.284, 2.781, 16.442], [4.131, 6.934, 16.443], [8.285, 5.631, 16.362], [4.131, 1.48, 16.36], [5.114, 4.116, 16.587], [0.958, 8.269, 16.585], [4.088, 2.058, 18.716], [8.243, 6.215, 18.717], [2.222, 4.156, 18.7], [6.378, 8.312, 18.698], [2.328, 8.274, 18.633], [6.49, 4.12, 18.634], [8.24, 1.95, 18.739], [4.082, 6.103, 18.741], [6.081, 2.11, 20.156], [1.922, 6.265, 20.161], [1.971, 2.055, 20.144], [6.128, 6.212, 20.142], [8.245, 4.141, 21.277], [4.093, 8.293, 21.257], [8.184, 8.353, 21.277], [4.03, 4.193, 21.261], [5.97, 2.137, 22.596], [1.802, 6.31, 22.602], [2.157, 2.068, 22.596], [6.322, 6.243, 22.594], [2.461, 4.19, 23.89], [6.63, 8.346, 23.928], [8.201, 2.37, 23.82], [4.046, 6.507, 23.785], [4.042, 1.049, 24.095], [8.194, 5.226, 24.121], [1.292, 8.342, 23.996], [5.476, 4.19, 23.951]]}}], "notes_on_the_results": {"notes": ["at electron barriers under 0.17 eV the Fermi level is inside r²SCAN's own conduction band, whose electrons may hold the barrier up", "in its cell the two crystals have mixed, so the interface isn't abrupt: the barrier there is that of the mixed layer found, and not of the contact's own crystal and face, and the interface energy includes the heat of that reaction, as far as this thin cell and short search let it go", "the search could add or remove atoms at the chemical potentials given, as if from a reservoir, and the interface energy includes what that gained; had the two crystals been their only source, with pure elements left over or the alloy's proportions shifted, the same cells would give 0.16 J/m², or less if those elements reacted in turn", "along (001) this ordered alloy is a stack of pure planes, and the search tried only three of each face's four endings, so which parent compound's layer meets the contact, and a surplus of up to a plane, may come from that limit or from only a slight preference", "the calculated gap is 0.2 to 0.4 eV narrower than the measured one"]}, "run_times": ["structure search with the learned potential PET-MAD, 2 runs (110 to 132 atoms): 739 to 768 s each on 16 vCPUs (AMD EPYC).", "r²SCAN relaxation in our DFT code (132 atoms): 541 s on 16 vCPUs (Intel Xeon).", "r²SCAN single point in our DFT code (132 atoms): 225 s on 60 vCPUs (AMD EPYC)."]}